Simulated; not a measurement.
{"formula": "NiPtO4", "space_group": "Cmmm", "property": "band gap", "method": {"name": "HSE06, without phonons or spin–orbit coupling", "program": "dft", "known_error": "In our tests HSE06 left no gap in two magnets that are measured to have one of about 1 eV or more."}, "notes": ["Those differ slightly, which adds to the error of any difference between the runs, and can by itself fail a check.", "The calculation keeps the crystal's symmetry, so it could miss a gap that needs orbitals or charges to order, or atoms to pair.", "Spin–orbit coupling, which is left out, can open a gap in a partly filled 4d or 5d shell.", "The remaining notes are on the crystal's structure and ground state.", "The magnetic orders were compared without spin–orbit coupling, which is strong on Pt, and can change which is lowest.", "r²SCAN+U can choose the wrong magnetic order, or give one to a crystal that really has none."], "caution": "Some of these results are doubtful; see the notes after them.", "values": {"band_gap_eV": 0.0, "sizes_of_the_largest_moments_within_atomic_spheres_μB": {"Ni": 1.44, "Pt": 0.47, "O": 0.3}}, "structure": {"cell": {"a": 6.256, "b": 6.513, "c": 3.072}, "sites": [["Ni", "2a", 0, 0, 0], ["Pt", "2c", 0.5, 0, 0.5], ["O", "4h", 0.1961, 0, 0.5], ["O", "4i", 0, 0.3091, 0]], "relaxed_in": "r²SCAN+U (U = 2.4 eV on Ni)", "starting_structure": "a calculated one from the Open Quantum Materials Database"}, "ground_state": {"method": "r²SCAN+U", "program": "dft", "energy_above_hull_meV_per_atom": 40, "band_gap_eV": 0.0, "band_gap_with_spin_orbit_eV": 0.0, "magnetic_order": "antiferromagnetic"}, "notes_on_the_results": {"notes": ["The bands touch, cross or nearly do, so any gap is under 0.05 eV.", "The band edges aren't followed once the gap has closed, so how far the bands overlap or have crossed is unknown.", "HSE06's state is the lower of two that were found with the d or f orbitals filled differently, by 5 meV per atom.", "The remaining notes are on the crystal's structure and ground state.", "The crystal comes out as a metal with its U, which suits insulators: a U favours moments, and an order of charges or orbitals that would open a gap can be missed."]}, "run_times": {"this_property": ["HSE06 single point with band energies (12 atoms, 108 k-points, bands at 12 k-points, spin-polarised): 38 s on 16 vCPUs (AMD EPYC).", "PBEsol+U single point, 2 runs (12 atoms, 45 k-points, spin-polarised): 7 to 10 s each on 4 vCPUs (AMD EPYC).", "PBEsol+U search for the lowest filling of the orbitals (12 atoms, 45 k-points, spin-polarised, light settings): 9 s on 4 vCPUs (AMD EPYC).", "HSE06 single point with band energies, 3 runs (12 atoms, 108 k-points, spin-polarised): from 4.0 min (bands at 12 k-points) to 6.3 min (bands at 15 k-points) on 16 vCPUs (AMD EPYC), summing to 16 min.", "Together these used 4.6 vCPU-hours."]}}